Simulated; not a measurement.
{"formula": "V5Mn6Al", "space_group": "Immm", "property": "relaxed structure and formation energy", "method": {"name": "r²SCAN", "program": "dft", "known_error": "On magnetic metals in our tests, it missed measured formation enthalpies by 0.08 eV per atom and volumes by 2% on average. Its competing phases and elements may have used any of our builds. Put on one zero, their energies agreed within 0.13 meV per atom in nine of ten, but about one magnetic run in fifty ended in another state."}, "notes": ["A learned potential took the relaxation's first steps, and DFT finished it. No distortion of lower symmetry was looked for, except any that an order of spins or orbitals brings, so the crystal may be unstable against one.", "The hull is built from a list of measured and predicted phases of these elements, in the same method. Most of those were relaxed by a learned potential and then loosely by DFT, which in a few left the potential's cell as it was.", "In our tests the cohesive energies of 22 transition metals missed by 0.4 eV per atom on average, and a compound carries its elements' errors in proportion.", "The states at the Fermi level are averaged over about 0.1 eV.", "A label such as V1 counts that element's sites, in the structure's order.", "The formation energy is relative to bcc V, antiferromagnetic δ-Mn (lower in r²SCAN than its usual form) and fcc Al.", "Our list of phases has no other structure of this formula, so none was compared.", "r²SCAN can give a metal moments that are too large, or that the real one lacks, and can choose the wrong order.", "r²SCAN's large moments on V made several metals' volumes over 5% too large in our tests."], "values": {"formation_energy_eV_per_atom": -0.276, "energy_above_hull_meV_per_atom": 0, "cohesive_energy_eV_per_atom": 4.14, "band_gap_eV": 0.0, "states_at_fermi_level_per_eV_per_atom": 0.45, "unenhanced_sommerfeld_coefficient_mJ_per_K2_per_mol_of_atoms": 1.07, "density_g_per_cm3": 6.35, "volume_Å3_per_atom": 13.32, "magnetic_order": "ferrimagnetic", "kind_of_order_is_decided_in_this_method": true, "net_moment_μB_per_formula_unit": 4.13, "dimensions_of_bonding": 3, "is_polar": false, "nearest_neighbours_Å": {"V–Mn": 2.55, "Mn–Al": 2.61}, "neighbours": {"V1": "8 Mn (4 at 2.56 and 4 at 2.60 Å), 2 Al at 2.99 Å and 4 V at 3.00 Å", "V2": "8 Mn (2 at 2.55, 4 at 2.60 and 2 at 2.62 Å), 2 Al at 2.94 Å and 4 V (2 at 2.99 and 2 at 3.02 Å)", "V3": "8 Mn (2 at 2.56 and 6 at 2.58 Å) and 6 V (2 at 2.99, 2 at 3.00 and 2 at 3.02 Å)", "Mn1": "6 V (2 at 2.55, 2 at 2.56 and 2 at 2.58 Å), 2 Al at 2.61 Å and 6 Mn (1 at 2.91, 4 at 3.00 and 1 at 3.07 Å)", "Mn2": "7 V at 2.56 to 2.62 Å, 1 Al at 2.61 Å and 6 Mn (3 at 2.96, 2 at 3.00 and 1 at 3.02 Å)", "Al": "8 Mn at 2.61 Å and 6 V (4 at 2.94 and 2 at 2.99 Å)"}, "lowest_mixture_of_other_formulas": [{"formula": "VMn", "space_group": "Pm-3m", "share_of_atoms": 0.667, "formation_energy_eV_per_atom": -0.224, "structure_is_from": "the Materials Project"}, {"formula": "Mn2VAl", "space_group": "Fm-3m", "share_of_atoms": 0.333, "formation_energy_eV_per_atom": -0.359, "structure_is_from": "the Materials Project"}], "energy_above_that_mixture_meV_per_atom": -8}, "structure": {"cell": {"a": 4.221, "b": 5.979, "c": 12.67}, "sites": [["V", "2a", 0, 0, 0], ["V", "4i", 0, 0, 0.339], ["V", "4j", 0.5, 0, 0.1681], ["Mn", "4h", 0, 0.2571, 0.5], ["Mn", "8l", 0, 0.2476, 0.1683], ["Al", "2d", 0.5, 0, 0.5]], "relaxed_in": "r²SCAN", "before_relaxation": {"source": "a calculated one from the Alexandria database", "space_group": "Immm", "cell": {"a": 4.078, "b": 5.777, "c": 12.227}, "sites": [["V", "2a", 0, 0, 0], ["V", "4i", 0, 0, 0.3384], ["V", "4j", 0.5, 0, 0.1683], ["Mn", "4h", 0, 0.2594, 0.5], ["Mn", "8l", 0, 0.2462, 0.1696], ["Al", "2d", 0.5, 0, 0.5]]}}, "run_times": {"relaxation_and_ground_state": ["The learned potential PET-OMat, first guess at the structure, which DFT may not use (12 atoms): 9 s on 4 vCPUs (Intel Xeon).", "r²SCAN single point (12 atoms, 64 k-points, spin-polarised): 40 s on 4 vCPUs (AMD EPYC).", "r²SCAN relaxation, 3 runs: from 12 s (12 atoms, 243 k-points, 7 steps) to 48 s (24 atoms, 150 k-points, spin-polarised, 10 steps) on 16 vCPUs (AMD EPYC), summing to 79 s.", "r²SCAN single point, 2 runs (12 atoms): 17 s (320 k-points, light settings) and 26 s (576 k-points) on 4 vCPUs (AMD EPYC).", "r²SCAN single point, 89 runs (spin-polarised): from 8 s (12 atoms, 320 k-points, light settings) to 44 s (24 atoms, 288 k-points) on 16 vCPUs, summing to 31 min.", "r²SCAN single point with band energies (12 atoms, 540 k-points, bands at 235 k-points, spin-polarised): 49 s on 16 vCPUs (AMD EPYC).", "Together these used 8.8 vCPU-hours."]}}